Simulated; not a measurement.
{"formula": "CaCrO4", "space_group": "I4_1/amd", "property": "point defect", "of": {"defect": "Mn on Ca's site"}, "method": {"name": "HSE06 supercell at one k-point, with the atoms held where r²SCAN left them after a search in PBEsol, and corrected for its size", "program": "VASP 6.6.1, with our DFT code for the band gap and the permittivities, and pydefect 0.10.1 for the correction", "known_error": "Twelve levels of V to Ni in five semiconductors, none an oxide or halide, lay 0.2 eV too near the valence band on average and up to 0.75."}, "notes": ["Charges from +3 to −1 were calculated, in a supercell of 48 atoms whose images lie 9.6 Å apart. There, at one mean-value k-point, away from Γ, VASP relaxed 33 defect structures with PBEsol, and then, with r²SCAN, the best at each charge that the defect held. A relaxation stops, often at its first step in the second functional, once it is predicted to gain under 4 meV more in the first or 8 meV in the second, and that gain is counted. One that runs out of steps may have up to 50 meV left. The size correction (after Kumagai and Oba) uses a static permittivity of 7.0 to 9.9 by axis.", "Where Mn has a partly filled d or f shell, its levels are less sure, since its structures and spins come from semilocal functionals, and a hybrid too can misplace such a shell.", "Only the nearest neighbours are listed, so longer bonds may be left out.", "In such a compound of Cr, HSE06's gap may be too wide as well as too narrow, and the levels' depths err with it.", "The remaining notes are on the crystal's structure and ground state.", "In a chromate or an alkali metal's vanadate, the gap in r²SCAN can be too wide, as four were by 15 to 23% in our tests."], "caution": "Some of these results are doubtful; see the notes after them.", "values": {"host_band_gap_eV": 3.69, "stable_charges": [1, 0], "transition_levels": [{"charges": "+1/0", "above_valence_band_eV": 1.69, "below_conduction_band_eV": 2.01}]}, "structure": {"origin_choice": 2, "cell": {"a": 7.23, "c": 6.254}, "sites": [["Ca", "4a", 0, 0.75, 0.125], ["Cr", "4b", 0, 0.25, 0.375], ["O", "16h", 0, 0.0702, 0.2154]], "relaxed_in": "r²SCAN", "starting_structure": "a measured one from the Crystallography Open Database"}, "ground_state": {"method": "r²SCAN", "program": "our DFT code", "energy_above_hull_meV_per_atom": 0, "magnetic_order": "none"}, "notes_on_the_results": {"notes": ["VASP then ran HSE06 on three of the defect's structures and on the perfect cell, with the atoms held. Those are the states that were stable in r²SCAN or might become so, with any other spin that lay lowest in PBEsol but that neither of the two could hold, and the hybrid hasn't tested any other charge. The valence-band top is the perfect cell's highest level, moved by r²SCAN's step from its k-point to the true top, and the gap of 3.7 eV is HSE06's by our DFT code.", "As the Fermi level rises through the gap, the defect's charge goes from +1 to 0. (+1/0) lies 1.69 eV above the valence-band top and 2.01 eV below the conduction-band bottom. No negative state was found to be stable in the gap.", "Counting from the valence-band top, the study from r²SCAN's energies, in the same gap, has (+2/+1) at 0.29 eV; (+1/0) at 1.84 eV.", "At a charge of +1, with four unpaired electrons and 95% of the atoms' spin on one Mn, it has 4 O at 1.86 to 1.89 Å, where Ca had 8 O at 2.38 to 2.49 Å (of which 4 O are now 3.24 Å away), and lies 1.1 Å off the site. At a charge of 0, with five unpaired electrons and 95% of the atoms' spin on one Mn, it has 6 O at 2.18 to 2.35 Å, where Ca had 8 O at 2.38 to 2.49 Å (of which 2 O are now 2.71 Å away).", "At a charge of +2, HSE06 leaves a force of 0.8 eV/Å, net of any in the perfect cell, on an atom of a localised state that misses being stable by 0.37 eV, so that state might gain up to some tenths of an eV by relaxing."]}, "run_times": {"this_property": ["Our DFT code, r²SCAN single point (12 atoms, 4×4×4 k-mesh): 8 s on 4 vCPUs (Intel Xeon Platinum 8488C).", "Our DFT code, HSE06 single point (12 atoms, 4×4×4 k-mesh): 18 s on 16 vCPUs (Intel Xeon).", "Our DFT code, r²SCAN single point with band energies (12 atoms, 5×5×5 k-mesh, bands at 4 k-points): 8 s on 4 vCPUs (Intel Xeon).", "Our DFT code, r²SCAN DFPT Γ-point phonons, permittivity and Born charges with their ground state (12 atoms, 5×5×5 k-mesh, further k-points of its own for the field's response): 21 s on 16 vCPUs (AMD EPYC).", "pydefect, finite-size charge corrections, 35 runs: 1 to 3 s each on 4 vCPUs, summing to 68 s.", "Its runs, timed or not, include those on the perfect crystal, and the semilocal search for the defect's structures."]}}